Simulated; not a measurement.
{"material": "amorphous B₀.₆Nd₀.₄O₁.₅ on GaN", "family": "amorphous insulators on GaN and silicon carbide", "design": {"channel": "GaN", "host": "B", "guest": "Nd", "share": 0.4, "nitrogen": 0}, "what": "one periodic stack of amorphous B₀.₆Nd₀.₄O₁.₅ and GaN(0001), with two interfaces", "formula": "Ga120Nd19B29H18N120O81", "method": "Quenched from the melt with the learned potential PET-MAD, and partly relaxed in r²SCAN (our DFT code) with the channel's inner planes held. The barriers use this stack's line-up, HSE06 edges for the channel, and dielectric-dependent PBE0 edges for the vibrating glass. The channel is two mirrored halves, whose backs are capped with hydrogen and face each other across a gap.", "check_against_measurements": {"summary": "Barriers for holes were compared with 18 photoemission values from three groups, mostly of simple oxides on GaN. A change of insulator within one group's values was 0.63 eV off, against 1.03 eV for predicting no change, but among the metal oxides alone it was hardly better than predicting no change. Barriers for electrons failed the same check (1.6 eV off, no better than no change), and oxynitrides, the interface's own dipole and the other properties are unchecked.", "properties": {"barrier for holes": {"bar": "missed, with an error in a change of 0.63 eV, where 0.5 was allowed and predicting no change gives 1.03", "least_change_taken_as_resolved": "0.65 eV"}}, "failed": {"barrier for electrons": "an error in a change of 1.63 eV, against a bar of 0.50 and 1.60 for predicting no change"}}, "known_limit": "Against 12 measured cases on GaN and SiC, ten of this method's conduction edges were within about 0.8 eV, as often high as low. MgO's was about 3 eV too low, and that of an oxide of Al and Ti 1.5 eV too high. So a change in the barrier for electrons between insulators was no better than predicting none. Where our DFT code holds a lanthanide's 4f shell in the core, it uses pslibrary's PAW files with an added f projector. That projector was set by agreement with VASP, so a repeat in VASP isn't wholly independent.", "caveats": ["The learned potential treated Nd as La. DFT has Nd with its 4f shell in the core, so the edges leave out any 4f levels.", "By our own rule, a cell is partly crystallised if its cations' strongest Bragg peak is over half a perfect crystal's. Glassy ones have 0.15 to 0.4 of it, and some lie between.", "The hybrid's gaps of these glasses can miss those of real films by about 2 eV either way. Silica's is 9.9 eV against a measured 8.9 (Afanas'ev and Stesmans, 2000), and MgO's barriers on GaN are 2.3 eV for holes and 0.1 for electrons, against a measured 1.2 and 2.8 (Supardan and colleagues, 2019)."], "quench_ps": 13.8, "partly_crystallised": false, "strongest_bragg_peak_of_the_cations": 0.155, "barriers_ev": {"electrons": 2.695, "holes": 1.286}, "r2scan_gap_at_one_k_point_ev": 2.372, "largest_force_left_ev_angstrom": 0.381, "structure_from_learned_potential": {"lattice_angstrom": [[9.567, 5.524, 0.0], [-9.567, 5.524, 0.0], [0.0, 0.0, 46.535]], "sites_fractional": [["Ga", 0.003, 0.505, 0.6028], ["Ga", 0.1681, 0.8361, 0.6013], ["Ga", 0.0054, 0.0034, 0.6013], ["Ga", 0.1645, 0.3309, 0.6072], ["Ga", 0.3308, 0.6681, 0.6037], ["Ga", 0.3385, 0.1745, 0.6027], ["Ga", 0.5023, 0.4964, 0.6034], ["Ga", 0.6635, 0.8374, 0.5996], ["Ga", 0.5001, 0.0008, 0.6011], ["Ga", 0.6748, 0.3347, 0.6029], ["Ga", 0.8385, 0.6781, 0.6034], ["Ga", 0.8355, 0.1694, 0.6021], ["N", 0.168, 0.6678, 0.5876], ["N", 0.3351, 0.0052, 0.5896], ["N", 0.1701, 0.1709, 0.5892], ["N", 0.3338, 0.4995, 0.592], ["N", 0.4943, 0.8314, 0.5878], ["N", 0.5094, 0.3364, 0.5886], ["N", 0.666, 0.6686, 0.5901], ["N", 0.8357, 0.0027, 0.5891], ["N", 0.6683, 0.1673, 0.5882], ["N", 0.8363, 0.5081, 0.5906], ["N", 0.0028, 0.8367, 0.5879], ["N", 0.0018, 0.3372, 0.5901], ["Ga", 0.167, 0.6665, 0.5466], ["Ga", 0.3334, 0.0009, 0.5472], ["Ga", 0.1675, 0.168, 0.5474], ["Ga", 0.3327, 0.4996, 0.5485], ["Ga", 0.498, 0.8323, 0.5463], ["Ga", 0.5015, 0.3336, 0.547], ["Ga", 0.6664, 0.666, 0.5473], ["Ga", 0.8342, 0.001, 0.5468], ["Ga", 0.667, 0.1671, 0.5467], ["Ga", 0.834, 0.5013, 0.5476], ["Ga", 0.0003, 0.8334, 0.5465], ["Ga", 0.0012, 0.3343, 0.5477], ["N", 0.0, 0.5, 0.5334], ["N", 0.1667, 0.8333, 0.5334], ["N", 0.0, 0.0, 0.5334], ["N", 0.1667, 0.3333, 0.5334], ["N", 0.3333, 0.6667, 0.5334], ["N", 0.3333, 0.1667, 0.5334], ["N", 0.5, 0.5, 0.5334], ["N", 0.6667, 0.8333, 0.5334], ["N", 0.5, 0.0, 0.5334], ["N", 0.6667, 0.3333, 0.5334], ["N", 0.8333, 0.6667, 0.5334], ["N", 0.8333, 0.1667, 0.5334], ["Ga", 0.0, 0.5, 0.4913], ["Ga", 0.1667, 0.8333, 0.4913], ["Ga", 0.0, 0.0, 0.4913], ["Ga", 0.1667, 0.3333, 0.4913], ["Ga", 0.3333, 0.6667, 0.4913], ["Ga", 0.3333, 0.1667, 0.4913], ["Ga", 0.5, 0.5, 0.4913], ["Ga", 0.6667, 0.8333, 0.4913], ["Ga", 0.5, 0.0, 0.4913], ["Ga", 0.6667, 0.3333, 0.4913], ["Ga", 0.8333, 0.6667, 0.4913], ["Ga", 0.8333, 0.1667, 0.4913], ["N", 0.1667, 0.6667, 0.4776], ["N", 0.3333, 1.0, 0.4776], ["N", 0.1667, 0.1667, 0.4776], ["N", 0.3333, 0.5, 0.4776], ["N", 0.5, 0.8333, 0.4776], ["N", 0.5, 0.3333, 0.4776], ["N", 0.6667, 0.6667, 0.4776], ["N", 0.8333, 1.0, 0.4776], ["N", 0.6667, 0.1667, 0.4776], ["N", 0.8333, 0.5, 0.4776], ["N", 0.0, 0.8333, 0.4776], ["N", 1.0, 0.3333, 0.4776], ["Ga", 0.1667, 0.6667, 0.4355], ["Ga", 0.3333, 1.0, 0.4355], ["Ga", 0.1667, 0.1667, 0.4355], ["Ga", 0.3333, 0.5, 0.4355], ["Ga", 0.5, 0.8333, 0.4355], ["Ga", 0.5, 0.3333, 0.4355], ["Ga", 0.6667, 0.6667, 0.4355], ["Ga", 0.8333, 1.0, 0.4355], ["Ga", 0.6667, 0.1667, 0.4355], ["Ga", 0.8333, 0.5, 0.4355], ["Ga", 0.0, 0.8333, 0.4355], ["Ga", 1.0, 0.3333, 0.4355], ["N", 0.0, 0.5, 0.4217], ["N", 0.1667, 0.8333, 0.4217], ["N", 0.0, 0.0, 0.4217], ["N", 0.1667, 0.3333, 0.4217], ["N", 0.3333, 0.6667, 0.4217], ["N", 0.3333, 0.1667, 0.4217], ["N", 0.5, 0.5, 0.4217], ["N", 0.6667, 0.8333, 0.4217], ["N", 0.5, 0.0, 0.4217], ["N", 0.6667, 0.3333, 0.4217], ["N", 0.8333, 0.6667, 0.4217], ["N", 0.8333, 0.1667, 0.4217], ["Ga", 0.0, 0.5, 0.3797], ["Ga", 0.1667, 0.8333, 0.3797], ["Ga", 0.0, 0.0, 0.3797], ["Ga", 0.1667, 0.3333, 0.3797], ["Ga", 0.3333, 0.6667, 0.3797], ["Ga", 0.3333, 0.1667, 0.3797], ["Ga", 0.5, 0.5, 0.3797], ["Ga", 0.6667, 0.8333, 0.3797], ["Ga", 0.5, 0.0, 0.3797], ["Ga", 0.6667, 0.3333, 0.3797], ["Ga", 0.8333, 0.6667, 0.3797], ["Ga", 0.8333, 0.1667, 0.3797], ["N", 0.1667, 0.6667, 0.3659], ["N", 0.3333, 1.0, 0.3659], ["N", 0.1667, 0.1667, 0.3659], ["N", 0.3333, 0.5, 0.3659], ["N", 0.5, 0.8333, 0.3659], ["N", 0.5, 0.3333, 0.3659], ["N", 0.6667, 0.6667, 0.3659], ["N", 0.8333, 1.0, 0.3659], ["N", 0.6667, 0.1667, 0.3659], ["N", 0.8333, 0.5, 0.3659], ["N", 0.0, 0.8333, 0.3659], ["N", 1.0, 0.3333, 0.3659], ["H", 0.3333, 1.0, 0.344], ["H", 0.1667, 0.1667, 0.344], ["H", 0.3333, 0.5, 0.344], ["H", 0.5, 0.8333, 0.344], ["H", 0.6667, 0.6667, 0.344], ["H", 0.6667, 0.1667, 0.344], ["H", 0.8333, 0.5, 0.344], ["H", 0.0, 0.8333, 0.344], ["H", 1.0, 0.3333, 0.344], ["Ga", 0.9932, 0.4947, 0.0021], ["Ga", 0.1615, 0.8281, 0.0], ["Ga", 0.9981, 0.9983, 1.0], ["Ga", 0.1691, 0.3321, 0.0011], ["Ga", 0.3271, 0.6611, 0.9985], ["Ga", 0.3386, 0.1553, 0.9981], ["Ga", 0.4924, 0.4911, 0.0008], ["Ga", 0.6641, 0.8244, 0.0018], ["Ga", 0.4982, 0.9922, 0.0012], ["Ga", 0.669, 0.3318, 0.0027], ["Ga", 0.8283, 0.6652, 0.9991], ["Ga", 0.8365, 0.1607, 0.9987], ["N", 0.1618, 0.6622, 0.0135], ["N", 0.3304, 0.9917, 0.0144], ["N", 0.1722, 0.1632, 0.0121], ["N", 0.3318, 0.4989, 0.0145], ["N", 0.4972, 0.8253, 0.0137], ["N", 0.4971, 0.3252, 0.0134], ["N", 0.6598, 0.6557, 0.0144], ["N", 0.8305, 0.9939, 0.0141], ["N", 0.6691, 0.1619, 0.0129], ["N", 0.8316, 0.5026, 0.015], ["N", 0.9953, 0.831, 0.0133], ["N", 0.0001, 0.3291, 0.0137], ["Ga", 0.1668, 0.6666, 0.0556], ["Ga", 0.3327, 0.9993, 0.056], ["Ga", 0.168, 0.166, 0.0551], ["Ga", 0.3335, 0.5007, 0.056], ["Ga", 0.4993, 0.8317, 0.0557], ["Ga", 0.4989, 0.332, 0.0558], ["Ga", 0.6661, 0.6649, 0.0561], ["Ga", 0.8332, 0.9996, 0.0559], ["Ga", 0.6675, 0.1655, 0.0556], ["Ga", 0.8335, 0.5015, 0.0565], ["Ga", 0.9992, 0.8329, 0.0555], ["Ga", 0.0, 0.3325, 0.0558], ["N", 0.0, 0.5, 0.0696], ["N", 0.1667, 0.8333, 0.0696], ["N", 0.0, 0.0, 0.0696], ["N", 0.1667, 0.3333, 0.0696], ["N", 0.3333, 0.6667, 0.0696], ["N", 0.3333, 0.1667, 0.0696], ["N", 0.5, 0.5, 0.0696], ["N", 0.6667, 0.8333, 0.0696], ["N", 0.5, 0.0, 0.0696], ["N", 0.6667, 0.3333, 0.0696], ["N", 0.8333, 0.6667, 0.0696], ["N", 0.8333, 0.1667, 0.0696], ["Ga", 0.0, 0.5, 0.1116], ["Ga", 0.1667, 0.8333, 0.1116], ["Ga", 0.0, 0.0, 0.1116], ["Ga", 0.1667, 0.3333, 0.1116], ["Ga", 0.3333, 0.6667, 0.1116], ["Ga", 0.3333, 0.1667, 0.1116], ["Ga", 0.5, 0.5, 0.1116], ["Ga", 0.6667, 0.8333, 0.1116], ["Ga", 0.5, 0.0, 0.1116], ["Ga", 0.6667, 0.3333, 0.1116], ["Ga", 0.8333, 0.6667, 0.1116], ["Ga", 0.8333, 0.1667, 0.1116], ["N", 0.1667, 0.6667, 0.1254], ["N", 0.3333, 1.0, 0.1254], ["N", 0.1667, 0.1667, 0.1254], ["N", 0.3333, 0.5, 0.1254], ["N", 0.5, 0.8333, 0.1254], ["N", 0.5, 0.3333, 0.1254], ["N", 0.6667, 0.6667, 0.1254], ["N", 0.8333, 1.0, 0.1254], ["N", 0.6667, 0.1667, 0.1254], ["N", 0.8333, 0.5, 0.1254], ["N", 0.0, 0.8333, 0.1254], ["N", 1.0, 0.3333, 0.1254], ["Ga", 0.1667, 0.6667, 0.1674], ["Ga", 0.3333, 1.0, 0.1674], ["Ga", 0.1667, 0.1667, 0.1674], ["Ga", 0.3333, 0.5, 0.1674], ["Ga", 0.5, 0.8333, 0.1674], ["Ga", 0.5, 0.3333, 0.1674], ["Ga", 0.6667, 0.6667, 0.1674], ["Ga", 0.8333, 1.0, 0.1674], ["Ga", 0.6667, 0.1667, 0.1674], ["Ga", 0.8333, 0.5, 0.1674], ["Ga", 0.0, 0.8333, 0.1674], ["Ga", 1.0, 0.3333, 0.1674], ["N", 0.0, 0.5, 0.1812], ["N", 0.1667, 0.8333, 0.1812], ["N", 0.0, 0.0, 0.1812], ["N", 0.1667, 0.3333, 0.1812], ["N", 0.3333, 0.6667, 0.1812], ["N", 0.3333, 0.1667, 0.1812], ["N", 0.5, 0.5, 0.1812], ["N", 0.6667, 0.8333, 0.1812], ["N", 0.5, 0.0, 0.1812], ["N", 0.6667, 0.3333, 0.1812], ["N", 0.8333, 0.6667, 0.1812], ["N", 0.8333, 0.1667, 0.1812], ["Ga", 0.0, 0.5, 0.2232], ["Ga", 0.1667, 0.8333, 0.2232], ["Ga", 0.0, 0.0, 0.2232], ["Ga", 0.1667, 0.3333, 0.2232], ["Ga", 0.3333, 0.6667, 0.2232], ["Ga", 0.3333, 0.1667, 0.2232], ["Ga", 0.5, 0.5, 0.2232], ["Ga", 0.6667, 0.8333, 0.2232], ["Ga", 0.5, 0.0, 0.2232], ["Ga", 0.6667, 0.3333, 0.2232], ["Ga", 0.8333, 0.6667, 0.2232], ["Ga", 0.8333, 0.1667, 0.2232], ["N", 0.1667, 0.6667, 0.237], ["N", 0.3333, 1.0, 0.237], ["N", 0.1667, 0.1667, 0.237], ["N", 0.3333, 0.5, 0.237], ["N", 0.5, 0.8333, 0.237], ["N", 0.5, 0.3333, 0.237], ["N", 0.6667, 0.6667, 0.237], ["N", 0.8333, 1.0, 0.237], ["N", 0.6667, 0.1667, 0.237], ["N", 0.8333, 0.5, 0.237], ["N", 0.0, 0.8333, 0.237], ["N", 1.0, 0.3333, 0.237], ["H", 0.3333, 1.0, 0.2589], ["H", 0.1667, 0.1667, 0.2589], ["H", 0.3333, 0.5, 0.2589], ["H", 0.5, 0.8333, 0.2589], ["H", 0.6667, 0.6667, 0.2589], ["H", 0.6667, 0.1667, 0.2589], ["H", 0.8333, 0.5, 0.2589], ["H", 0.0, 0.8333, 0.2589], ["H", 1.0, 0.3333, 0.2589], ["B", 0.1046, 0.2651, 0.7971], ["O", 0.282, 0.9372, 0.6986], ["B", 0.5446, 0.4359, 0.8575], ["O", 0.6937, 0.5444, 0.6987], ["O", 0.4017, 0.5659, 0.6913], ["Nd", 0.0224, 0.1611, 0.6812], ["O", 0.6452, 0.0007, 0.9047], ["Nd", 0.5112, 0.9273, 0.826], ["O", 0.5321, 0.1202, 0.9239], ["O", 0.6931, 0.3573, 0.9636], ["O", 0.3624, 0.0305, 0.8416], ["Nd", 0.6388, 0.697, 0.676], ["O", 0.3447, 0.8382, 0.75], ["O", 0.6418, 0.4475, 0.8771], ["O", 0.6559, 0.265, 0.7896], ["B", 0.0273, 0.7976, 0.8092], ["O", 0.0232, 0.0111, 0.8387], ["O", 0.6141, 0.3344, 0.7249], ["O", 0.0611, 0.8322, 0.7249], ["O", 0.3152, 0.6021, 0.9008], ["O", 0.7468, 0.7257, 0.8578], ["O", 0.522, 0.4713, 0.6431], ["Nd", 0.7717, 0.2734, 0.7446], ["O", 0.921, 0.5149, 0.8621], ["B", 0.3204, 0.3757, 0.9485], ["O", 0.369, 0.1244, 0.9575], ["O", 0.6664, 0.7688, 0.7778], ["O", 0.1581, 0.8004, 0.64], ["Nd", 0.8743, 0.9741, 0.7943], ["O", 0.1966, 0.5571, 0.7334], ["B", 0.4613, 0.3351, 0.6543], ["Nd", 0.8104, 0.9667, 0.8763], ["B", 0.5997, 0.8072, 0.7583], ["O", 0.725, 0.7455, 0.9176], ["O", 0.8157, 0.1655, 0.6423], ["O", 0.0035, 0.3702, 0.7072], ["B", 0.1789, 0.8059, 0.936], ["O", 0.8735, 0.1577, 0.9598], ["O", 0.3689, 0.2165, 0.6409], ["B", 0.9398, 0.0985, 0.9461], ["O", 0.617, 0.9462, 0.6819], ["O", 0.8931, 0.5279, 0.7379], ["O", 0.9471, 0.4668, 0.9632], ["O", 0.1982, 0.3497, 0.8166], ["B", 0.7441, 0.2253, 0.654], ["Nd", 0.7682, 0.4716, 0.822], ["O", 0.973, 0.26, 0.7923], ["O", 0.5063, 0.5401, 0.8583], ["O", 0.6227, 0.4556, 0.7816], ["O", 0.2172, 0.3695, 0.714], ["O", 0.0571, 0.4106, 0.8756], ["O", 0.4677, 0.9607, 0.9627], ["O", 0.4538, 0.4209, 0.7215], ["O", 0.5263, 0.9976, 0.6403], ["O", 0.3609, 0.1512, 0.8849], ["B", 0.5637, 0.3114, 0.7812], ["O", 0.1314, 0.2926, 0.6449], ["O", 0.3137, 0.3212, 0.9218], ["O", 0.3032, 0.6452, 0.9596], ["O", 0.4521, 0.4478, 0.961], ["Nd", 0.8776, 0.6515, 0.8964], ["O", 0.1964, 0.3475, 0.9611], ["O", 0.7129, 0.1974, 0.6834], ["B", 0.0274, 0.941, 0.7306], ["Nd", 0.7468, 0.6375, 0.7496], ["Nd", 0.5445, 0.339, 0.9224], ["Nd", 0.1148, 0.4811, 0.9257], ["Nd", 0.2892, 0.5498, 0.8517], ["O", 0.6657, 0.7975, 0.9623], ["O", 0.0996, 0.6963, 0.9185], ["B", 0.8207, 0.4215, 0.9497], ["O", 0.9144, 0.8965, 0.7477], ["Nd", 0.3602, 0.7531, 0.7019], ["O", 0.0003, 0.9829, 0.6408], ["O", 0.3053, 0.9181, 0.9255], ["O", 0.8748, 0.8745, 0.6821], ["O", 0.5582, 0.7721, 0.8646], ["O", 0.9684, 0.4716, 0.7955], ["O", 0.7919, 0.0911, 0.7167], ["O", 0.5712, 0.9132, 0.7693], ["O", 0.292, 0.6826, 0.6437], ["O", 0.1302, 0.8284, 0.9612], ["O", 0.114, 0.0687, 0.7192], ["B", 0.1649, 0.6817, 0.6435], ["O", 0.1182, 0.698, 0.6958], ["B", 0.7078, 0.0761, 0.6953], ["Nd", 0.1681, 0.0698, 0.92], ["O", 0.5028, 0.3451, 0.8357], ["B", 0.7345, 0.7411, 0.9469], ["B", 0.3616, 0.4557, 0.709], ["O", 0.0181, 0.9053, 0.8833], ["B", 0.135, 0.435, 0.7185], ["O", 0.9684, 0.1116, 0.917], ["B", 0.5738, 0.4093, 0.7058], ["B", 0.5774, 0.0713, 0.9013], ["B", 0.4157, 0.0936, 0.8672], ["B", 0.4802, 0.942, 0.7525], ["O", 0.7266, 0.3286, 0.6421], ["O", 0.1101, 0.1591, 0.7837], ["O", 0.1395, 0.8898, 0.7945], ["O", 0.0226, 0.7949, 0.8398], ["B", 0.9518, 0.3555, 0.8082], ["O", 0.5418, 0.0914, 0.8737], ["O", 0.9959, 0.024, 0.9603], ["Nd", 0.4829, 0.7742, 0.9273], ["O", 0.901, 0.3221, 0.8359], ["Nd", 0.8946, 0.5097, 0.6861], ["Nd", 0.2774, 0.1558, 0.8159], ["Nd", 0.3683, 0.147, 0.7253], ["B", 0.1541, 0.8314, 0.7043], ["B", 0.961, 0.4182, 0.8596], ["O", 0.749, 0.9982, 0.8304], ["O", 0.5702, 0.7602, 0.731], ["B", 0.5935, 0.9375, 0.6515], ["O", 0.5322, 0.0653, 0.7389], ["O", 0.6338, 0.8499, 0.6391], ["B", 0.4167, 0.0275, 0.9446], ["O", 0.9095, 0.6937, 0.7952], ["O", 0.4257, 0.2188, 0.7756], ["O", 0.815, 0.4374, 0.921], ["O", 0.0388, 0.551, 0.6426], ["O", 0.329, 0.7221, 0.8226], ["B", 0.9132, 0.8616, 0.6551], ["Nd", 0.103, 0.6712, 0.7632], ["B", 0.6098, 0.6844, 0.8603], ["O", 0.4964, 0.3168, 0.6819], ["O", 0.8431, 0.7266, 0.6429], ["O", 0.8007, 0.6763, 0.9593], ["B", 0.0265, 0.9069, 0.8538]]}, "structure_after_r2scan": {"lattice_angstrom": [[9.567, 5.524, 0.0], [-9.567, 5.524, 0.0], [0.0, 0.0, 46.535]], "sites_fractional": [["Ga", 0.0014, 0.5058, 0.6039], ["Ga", 0.167, 0.8363, 0.6012], ["Ga", 0.0002, 0.0016, 0.6042], ["Ga", 0.1606, 0.3287, 0.6078], ["Ga", 0.3277, 0.6674, 0.6034], ["Ga", 0.3352, 0.1721, 0.602], ["Ga", 0.4973, 0.4935, 0.6027], ["Ga", 0.6613, 0.8396, 0.6], ["Ga", 0.4973, 0.0006, 0.6011], ["Ga", 0.6724, 0.3351, 0.6033], ["Ga", 0.8361, 0.6754, 0.6035], ["Ga", 0.8331, 0.1717, 0.6039], ["N", 0.165, 0.6672, 0.5874], ["N", 0.3332, 0.0045, 0.589], ["N", 0.1647, 0.1672, 0.5899], ["N", 0.3301, 0.4978, 0.5917], ["N", 0.4922, 0.8313, 0.5876], ["N", 0.5072, 0.3356, 0.5883], ["N", 0.6636, 0.669, 0.5907], ["N", 0.8341, 0.0051, 0.5899], ["N", 0.667, 0.168, 0.5887], ["N", 0.8346, 0.5072, 0.5904], ["N", 0.0, 0.8375, 0.5888], ["N", 0.9993, 0.3377, 0.5907], ["Ga", 0.1664, 0.6662, 0.5466], ["Ga", 0.3333, 0.0007, 0.547], ["Ga", 0.166, 0.1671, 0.5479], ["Ga", 0.3317, 0.4991, 0.5485], ["Ga", 0.4977, 0.8324, 0.5463], ["Ga", 0.5014, 0.3334, 0.5468], ["Ga", 0.6662, 0.6663, 0.5475], ["Ga", 0.8347, 0.0019, 0.5474], ["Ga", 0.6673, 0.1672, 0.5471], ["Ga", 0.834, 0.5011, 0.5478], ["Ga", 0.0001, 0.8342, 0.5471], ["Ga", 0.0006, 0.3343, 0.5483], ["N", 0.0, 0.5, 0.5334], ["N", 0.1667, 0.8333, 0.5334], ["N", 0.0, 0.0, 0.5334], ["N", 0.1667, 0.3333, 0.5334], ["N", 0.3333, 0.6667, 0.5334], ["N", 0.3333, 0.1667, 0.5334], ["N", 0.5, 0.5, 0.5334], ["N", 0.6667, 0.8333, 0.5334], ["N", 0.5, 0.0, 0.5334], ["N", 0.6667, 0.3333, 0.5334], ["N", 0.8333, 0.6667, 0.5334], ["N", 0.8333, 0.1667, 0.5334], ["Ga", 0.0, 0.5, 0.4913], ["Ga", 0.1667, 0.8333, 0.4913], ["Ga", 0.0, 0.0, 0.4913], ["Ga", 0.1667, 0.3333, 0.4913], ["Ga", 0.3333, 0.6667, 0.4913], ["Ga", 0.3333, 0.1667, 0.4913], ["Ga", 0.5, 0.5, 0.4913], ["Ga", 0.6667, 0.8333, 0.4913], ["Ga", 0.5, 0.0, 0.4913], ["Ga", 0.6667, 0.3333, 0.4913], ["Ga", 0.8333, 0.6667, 0.4913], ["Ga", 0.8333, 0.1667, 0.4913], ["N", 0.1667, 0.6667, 0.4776], ["N", 0.3333, 1.0, 0.4776], ["N", 0.1667, 0.1667, 0.4776], ["N", 0.3333, 0.5, 0.4776], ["N", 0.5, 0.8333, 0.4776], ["N", 0.5, 0.3333, 0.4776], ["N", 0.6667, 0.6667, 0.4776], ["N", 0.8333, 1.0, 0.4776], ["N", 0.6667, 0.1667, 0.4776], ["N", 0.8333, 0.5, 0.4776], ["N", 0.0, 0.8333, 0.4776], ["N", 1.0, 0.3333, 0.4776], ["Ga", 0.1667, 0.6667, 0.4355], ["Ga", 0.3333, 1.0, 0.4355], ["Ga", 0.1667, 0.1667, 0.4355], ["Ga", 0.3333, 0.5, 0.4355], ["Ga", 0.5, 0.8333, 0.4355], ["Ga", 0.5, 0.3333, 0.4355], ["Ga", 0.6667, 0.6667, 0.4355], ["Ga", 0.8333, 1.0, 0.4355], ["Ga", 0.6667, 0.1667, 0.4355], ["Ga", 0.8333, 0.5, 0.4355], ["Ga", 0.0, 0.8333, 0.4355], ["Ga", 1.0, 0.3333, 0.4355], ["N", 0.0, 0.5, 0.4217], ["N", 0.1667, 0.8333, 0.4217], ["N", 0.0, 0.0, 0.4217], ["N", 0.1667, 0.3333, 0.4217], ["N", 0.3333, 0.6667, 0.4217], ["N", 0.3333, 0.1667, 0.4217], ["N", 0.5, 0.5, 0.4217], ["N", 0.6667, 0.8333, 0.4217], ["N", 0.5, 0.0, 0.4217], ["N", 0.6667, 0.3333, 0.4217], ["N", 0.8333, 0.6667, 0.4217], ["N", 0.8333, 0.1667, 0.4217], ["Ga", 0.0, 0.5, 0.3797], ["Ga", 0.1667, 0.8333, 0.3797], ["Ga", 0.0, 0.0, 0.3797], ["Ga", 0.1667, 0.3333, 0.3797], ["Ga", 0.3333, 0.6667, 0.3797], ["Ga", 0.3333, 0.1667, 0.3797], ["Ga", 0.5, 0.5, 0.3797], ["Ga", 0.6667, 0.8333, 0.3797], ["Ga", 0.5, 0.0, 0.3797], ["Ga", 0.6667, 0.3333, 0.3797], ["Ga", 0.8333, 0.6667, 0.3797], ["Ga", 0.8333, 0.1667, 0.3797], ["N", 0.1667, 0.6667, 0.3659], ["N", 0.3333, 1.0, 0.3659], ["N", 0.1667, 0.1667, 0.3659], ["N", 0.3333, 0.5, 0.3659], ["N", 0.5, 0.8333, 0.3659], ["N", 0.5, 0.3333, 0.3659], ["N", 0.6667, 0.6667, 0.3659], ["N", 0.8333, 1.0, 0.3659], ["N", 0.6667, 0.1667, 0.3659], ["N", 0.8333, 0.5, 0.3659], ["N", 0.0, 0.8333, 0.3659], ["N", 1.0, 0.3333, 0.3659], ["H", 0.3333, 1.0, 0.344], ["H", 0.1667, 0.1667, 0.344], ["H", 0.3333, 0.5, 0.344], ["H", 0.5, 0.8333, 0.344], ["H", 0.6667, 0.6667, 0.344], ["H", 0.6667, 0.1667, 0.344], ["H", 0.8333, 0.5, 0.344], ["H", 0.0, 0.8333, 0.344], ["H", 1.0, 0.3333, 0.344], ["Ga", 0.995, 0.4954, 0.0013], ["Ga", 0.1632, 0.8299, 0.9993], ["Ga", 0.0012, 0.0005, 0.9997], ["Ga", 0.1715, 0.3351, 0.0001], ["Ga", 0.3291, 0.6638, 0.998], ["Ga", 0.3414, 0.1565, 0.998], ["Ga", 0.4945, 0.4927, 0.0003], ["Ga", 0.6657, 0.8257, 0.0018], ["Ga", 0.5003, 0.9932, 0.0012], ["Ga", 0.6714, 0.3334, 0.0024], ["Ga", 0.8303, 0.6674, 0.9986], ["Ga", 0.8389, 0.1618, 0.9982], ["N", 0.1629, 0.6636, 0.0131], ["N", 0.3321, 0.9925, 0.0143], ["N", 0.175, 0.1663, 0.0119], ["N", 0.334, 0.5011, 0.0142], ["N", 0.4992, 0.8264, 0.0138], ["N", 0.4994, 0.3268, 0.0133], ["N", 0.6619, 0.6569, 0.0142], ["N", 0.8327, 0.9949, 0.014], ["N", 0.6714, 0.1633, 0.0128], ["N", 0.8343, 0.5048, 0.0147], ["N", 0.9976, 0.8327, 0.0131], ["N", 0.0022, 0.3304, 0.0134], ["Ga", 0.1667, 0.6668, 0.0552], ["Ga", 0.3327, 0.9992, 0.0558], ["Ga", 0.1685, 0.1668, 0.0549], ["Ga", 0.3336, 0.501, 0.0557], ["Ga", 0.4993, 0.8316, 0.0556], ["Ga", 0.4991, 0.3321, 0.0556], ["Ga", 0.6663, 0.6648, 0.0559], ["Ga", 0.8335, 0.9997, 0.0557], ["Ga", 0.6679, 0.1657, 0.0554], ["Ga", 0.834, 0.502, 0.0562], ["Ga", 0.9994, 0.833, 0.0552], ["Ga", 0.0003, 0.3327, 0.0555], ["N", 0.0, 0.5, 0.0696], ["N", 0.1667, 0.8333, 0.0696], ["N", 0.0, 0.0, 0.0696], ["N", 0.1667, 0.3333, 0.0696], ["N", 0.3333, 0.6667, 0.0696], ["N", 0.3333, 0.1667, 0.0696], ["N", 0.5, 0.5, 0.0696], ["N", 0.6667, 0.8333, 0.0696], ["N", 0.5, 0.0, 0.0696], ["N", 0.6667, 0.3333, 0.0696], ["N", 0.8333, 0.6667, 0.0696], ["N", 0.8333, 0.1667, 0.0696], ["Ga", 0.0, 0.5, 0.1116], ["Ga", 0.1667, 0.8333, 0.1116], ["Ga", 0.0, 0.0, 0.1116], ["Ga", 0.1667, 0.3333, 0.1116], ["Ga", 0.3333, 0.6667, 0.1116], ["Ga", 0.3333, 0.1667, 0.1116], ["Ga", 0.5, 0.5, 0.1116], ["Ga", 0.6667, 0.8333, 0.1116], ["Ga", 0.5, 0.0, 0.1116], ["Ga", 0.6667, 0.3333, 0.1116], ["Ga", 0.8333, 0.6667, 0.1116], ["Ga", 0.8333, 0.1667, 0.1116], ["N", 0.1667, 0.6667, 0.1254], ["N", 0.3333, 1.0, 0.1254], ["N", 0.1667, 0.1667, 0.1254], ["N", 0.3333, 0.5, 0.1254], ["N", 0.5, 0.8333, 0.1254], ["N", 0.5, 0.3333, 0.1254], ["N", 0.6667, 0.6667, 0.1254], ["N", 0.8333, 1.0, 0.1254], ["N", 0.6667, 0.1667, 0.1254], ["N", 0.8333, 0.5, 0.1254], ["N", 0.0, 0.8333, 0.1254], ["N", 1.0, 0.3333, 0.1254], ["Ga", 0.1667, 0.6667, 0.1674], ["Ga", 0.3333, 1.0, 0.1674], ["Ga", 0.1667, 0.1667, 0.1674], ["Ga", 0.3333, 0.5, 0.1674], ["Ga", 0.5, 0.8333, 0.1674], ["Ga", 0.5, 0.3333, 0.1674], ["Ga", 0.6667, 0.6667, 0.1674], ["Ga", 0.8333, 1.0, 0.1674], ["Ga", 0.6667, 0.1667, 0.1674], ["Ga", 0.8333, 0.5, 0.1674], ["Ga", 0.0, 0.8333, 0.1674], ["Ga", 1.0, 0.3333, 0.1674], ["N", 0.0, 0.5, 0.1812], ["N", 0.1667, 0.8333, 0.1812], ["N", 0.0, 0.0, 0.1812], ["N", 0.1667, 0.3333, 0.1812], ["N", 0.3333, 0.6667, 0.1812], ["N", 0.3333, 0.1667, 0.1812], ["N", 0.5, 0.5, 0.1812], ["N", 0.6667, 0.8333, 0.1812], ["N", 0.5, 0.0, 0.1812], ["N", 0.6667, 0.3333, 0.1812], ["N", 0.8333, 0.6667, 0.1812], ["N", 0.8333, 0.1667, 0.1812], ["Ga", 0.0, 0.5, 0.2232], ["Ga", 0.1667, 0.8333, 0.2232], ["Ga", 0.0, 0.0, 0.2232], ["Ga", 0.1667, 0.3333, 0.2232], ["Ga", 0.3333, 0.6667, 0.2232], ["Ga", 0.3333, 0.1667, 0.2232], ["Ga", 0.5, 0.5, 0.2232], ["Ga", 0.6667, 0.8333, 0.2232], ["Ga", 0.5, 0.0, 0.2232], ["Ga", 0.6667, 0.3333, 0.2232], ["Ga", 0.8333, 0.6667, 0.2232], ["Ga", 0.8333, 0.1667, 0.2232], ["N", 0.1667, 0.6667, 0.237], ["N", 0.3333, 1.0, 0.237], ["N", 0.1667, 0.1667, 0.237], ["N", 0.3333, 0.5, 0.237], ["N", 0.5, 0.8333, 0.237], ["N", 0.5, 0.3333, 0.237], ["N", 0.6667, 0.6667, 0.237], ["N", 0.8333, 1.0, 0.237], ["N", 0.6667, 0.1667, 0.237], ["N", 0.8333, 0.5, 0.237], ["N", 0.0, 0.8333, 0.237], ["N", 1.0, 0.3333, 0.237], ["H", 0.3333, 1.0, 0.2589], ["H", 0.1667, 0.1667, 0.2589], ["H", 0.3333, 0.5, 0.2589], ["H", 0.5, 0.8333, 0.2589], ["H", 0.6667, 0.6667, 0.2589], ["H", 0.6667, 0.1667, 0.2589], ["H", 0.8333, 0.5, 0.2589], ["H", 0.0, 0.8333, 0.2589], ["H", 1.0, 0.3333, 0.2589], ["B", 0.1305, 0.2798, 0.8022], ["O", 0.306, 0.9561, 0.6981], ["B", 0.5623, 0.4545, 0.8585], ["O", 0.6552, 0.5418, 0.6993], ["O", 0.4002, 0.5849, 0.6955], ["Nd", 0.0043, 0.1739, 0.683], ["O", 0.6558, 0.0018, 0.9065], ["Nd", 0.5347, 0.9307, 0.8305], ["O", 0.5417, 0.1226, 0.925], ["O", 0.6979, 0.3618, 0.9636], ["O", 0.3948, 0.0441, 0.8411], ["Nd", 0.6078, 0.6753, 0.6705], ["O", 0.3313, 0.8509, 0.7546], ["O", 0.6307, 0.4722, 0.8838], ["O", 0.6436, 0.2801, 0.785], ["B", 0.0569, 0.8054, 0.8178], ["O", 0.0521, 0.02, 0.8475], ["O", 0.5864, 0.3354, 0.7262], ["O", 0.1054, 0.8797, 0.7281], ["O", 0.335, 0.601, 0.9019], ["O", 0.7716, 0.746, 0.8561], ["O", 0.506, 0.4633, 0.6428], ["Nd", 0.7584, 0.2912, 0.7418], ["O", 0.891, 0.5068, 0.8612], ["B", 0.3251, 0.3788, 0.948], ["O", 0.3743, 0.1252, 0.9575], ["O", 0.6731, 0.7968, 0.7828], ["O", 0.1652, 0.8065, 0.6397], ["Nd", 0.8997, 0.9425, 0.8035], ["O", 0.1758, 0.5779, 0.7324], ["B", 0.4461, 0.3253, 0.6544], ["Nd", 0.8265, 0.9698, 0.8795], ["B", 0.5942, 0.8295, 0.7656], ["O", 0.7366, 0.7619, 0.9174], ["O", 0.8124, 0.177, 0.6444], ["O", 0.9767, 0.395, 0.7064], ["B", 0.1848, 0.81, 0.9356], ["O", 0.8777, 0.1569, 0.9597], ["O", 0.362, 0.2077, 0.64], ["B", 0.9511, 0.1055, 0.9459], ["O", 0.602, 0.9424, 0.6827], ["O", 0.8734, 0.5756, 0.7344], ["O", 0.9524, 0.4658, 0.9623], ["O", 0.2268, 0.3481, 0.8231], ["B", 0.7339, 0.2327, 0.6554], ["Nd", 0.77, 0.4659, 0.8171], ["O", 0.0547, 0.3334, 0.7882], ["O", 0.5327, 0.5619, 0.8512], ["O", 0.6142, 0.4752, 0.7803], ["O", 0.1878, 0.3875, 0.7111], ["O", 0.0725, 0.4561, 0.8744], ["O", 0.4729, 0.9601, 0.9629], ["O", 0.4102, 0.4018, 0.7205], ["O", 0.5207, 0.9988, 0.6401], ["O", 0.3724, 0.1515, 0.8849], ["B", 0.5515, 0.3299, 0.7791], ["O", 0.1255, 0.288, 0.6453], ["O", 0.3191, 0.3166, 0.9224], ["O", 0.308, 0.6553, 0.9591], ["O", 0.4572, 0.4501, 0.9607], ["Nd", 0.8757, 0.6499, 0.8963], ["O", 0.2021, 0.3581, 0.9602], ["O", 0.6847, 0.1922, 0.6833], ["B", 0.0267, 0.9517, 0.7321], ["Nd", 0.7083, 0.6519, 0.7469], ["Nd", 0.5463, 0.3351, 0.9235], ["Nd", 0.1282, 0.4981, 0.9248], ["Nd", 0.3066, 0.5536, 0.8531], ["O", 0.665, 0.7975, 0.9623], ["O", 0.1044, 0.6978, 0.9188], ["B", 0.8251, 0.425, 0.9493], ["O", 0.9185, 0.8852, 0.7507], ["Nd", 0.3692, 0.7737, 0.71], ["O", 0.9719, 0.9698, 0.6439], ["O", 0.3134, 0.9199, 0.9253], ["O", 0.8419, 0.8363, 0.6841], ["O", 0.5809, 0.7869, 0.8653], ["O", 0.9347, 0.4549, 0.781], ["O", 0.7845, 0.1022, 0.7152], ["O", 0.5548, 0.9266, 0.7764], ["O", 0.2904, 0.6796, 0.6427], ["O", 0.1364, 0.8388, 0.9604], ["O", 0.0888, 0.0784, 0.7188], ["B", 0.1668, 0.6849, 0.6437], ["O", 0.1158, 0.7261, 0.6945], ["B", 0.6907, 0.0774, 0.6952], ["Nd", 0.1801, 0.0733, 0.922], ["O", 0.5347, 0.3541, 0.839], ["B", 0.741, 0.7495, 0.9465], ["B", 0.3354, 0.4595, 0.7093], ["O", 0.0261, 0.9002, 0.8909], ["B", 0.1105, 0.4576, 0.7171], ["O", 0.9847, 0.1233, 0.9172], ["B", 0.5434, 0.4037, 0.7061], ["B", 0.5921, 0.0763, 0.9028], ["B", 0.4372, 0.1024, 0.8675], ["B", 0.4678, 0.9542, 0.7579], ["O", 0.7192, 0.3366, 0.6427], ["O", 0.1012, 0.1504, 0.7932], ["O", 0.1426, 0.9102, 0.8003], ["O", 0.0657, 0.8097, 0.8482], ["B", 0.989, 0.3977, 0.7994], ["O", 0.5634, 0.1018, 0.8752], ["O", 0.0072, 0.0306, 0.9602], ["Nd", 0.4938, 0.7795, 0.9277], ["O", 0.9606, 0.3935, 0.8284], ["Nd", 0.8914, 0.5547, 0.6855], ["Nd", 0.2901, 0.1629, 0.8207], ["Nd", 0.3529, 0.1461, 0.7285], ["B", 0.1741, 0.86, 0.704], ["B", 0.9774, 0.4556, 0.8564], ["O", 0.7843, 0.0138, 0.8332], ["O", 0.5547, 0.7737, 0.7388], ["B", 0.5829, 0.9359, 0.6521], ["O", 0.5249, 0.0703, 0.7415], ["O", 0.6301, 0.854, 0.6393], ["B", 0.4241, 0.0283, 0.9447], ["O", 0.9403, 0.694, 0.805], ["O", 0.4105, 0.2366, 0.7765], ["O", 0.8159, 0.4434, 0.9209], ["O", 0.0361, 0.5579, 0.6433], ["O", 0.345, 0.7289, 0.8273], ["B", 0.8919, 0.8431, 0.6572], ["Nd", 0.0774, 0.6942, 0.7617], ["B", 0.6323, 0.7019, 0.8577], ["O", 0.4739, 0.3089, 0.6823], ["O", 0.8362, 0.7091, 0.6437], ["O", 0.8069, 0.6841, 0.9588], ["B", 0.0539, 0.914, 0.8619]]}, "definitions": "The barrier for holes is the channel's valence edge less the insulator's, and that for electrons is the insulator's conduction edge less the channel's. By our own rule, the glass's valence edge passes over one filled level for every 20 anions, which in oxides usually puts it 0.2 to 0.7 eV under the highest, and with nitrogen can put it further. Its conduction edge passes over up to as many empty levels that are spread over fewer than ten atoms.", "run_times": ["r²SCAN and HSE06 on the channel's crystal in our DFT code (4 atoms): 11 s on 16 vCPUs (Intel Xeon).", "melt, quench and vibrations of the glass with PET-MAD, 6 runs (115 atoms): 2,165 to 6,519 s each on 4 vCPUs (AMD EPYC).", "r²SCAN relaxation of the glass in our DFT code, 6 runs (115 atoms): 483 to 1,051 s each on 16 vCPUs (Intel Xeon).", "levels of the glass in our DFT code, once with HSE06 and twice with dielectric-dependent PBE0, 6 runs (115 atoms): 318 to 450 s each on 16 vCPUs (Intel Xeon).", "melt and quench of the insulator on the channel with PET-MAD, 10 runs (297 atoms): 1,228 to 1,714 s each on 16 vCPUs (AMD EPYC).", "r²SCAN relaxation of the stack in our DFT code, 10 runs (387 atoms): 677 to 1,624 s each on 16 vCPUs (Intel Xeon)."]}